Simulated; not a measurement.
{"material": "amorphous In₆₂Sn₃₈ oxide", "family": "amorphous oxide semiconductors", "design": {"base": "In", "second": "Sn", "second_percent": 38, "third": null, "third_percent": 0, "fourth": null, "fourth_percent": 0}, "nominal_atomic_percent": {"In": 23.05, "O": 62.83, "Sn": 14.13}, "method": "One cell of this glass, which learned potentials quenched from the melt and DFT then relaxed. One cell's values scatter about the glass's. Springs kept the hot anions from pairing. So fast a quench leaves more disorder than a real glass has, and the composition may really crystallise or unmix. VASP then calculated the cells in r²SCAN+rVV10 at one k-point, without spin. A cell counts as relaxed if no force is over 0.15 eV/Å. A learned potential proposes how the ions follow a strain or a field, and directions in which it slides are pinned. That can leave one cell's modulus a fifth too high. The moduli are Voigt's averages, an upper bound. Neighbours are counted within 1.32 times the cation's usual distance to its three nearest anions, and their means are over the cations. The mean bond length averages each kind of bond's median. The formation energy is from the elements' crystals and molecules, whose runs had their own cutoff and k-meshes, with no correction. The electrons' responses are plain r²SCAN's. ε∞ is from our DFT code, by perturbation theory on a 3×3×3 mesh, with the cells as VASP had relaxed them. The ions' part of κ is VASP's, with Born charges from a finite field at one k-point. The spectrum is VASP's, of independent electrons on a 3×3×3 mesh, with the empty bands raised by HSE06's shift. Tauc's line is fitted where α is 30,000 to 200,000 per cm, and no gap is given where it ends well below the cells' lowest transitions. The index is at 633 nm, from our DFT code's ε∞, with that spectrum's dispersion.", "check_against_measurements": {"summary": "Against measurements on dense films and bulk glasses of oxides and oxynitrides, this method's mean error, and its root-mean-square error in a change, were: density 1% low and 5% (45 cases); Young's modulus 18% low and 21% (29 cases); index 1% high and 3% (34 cases); dielectric constant κ 3% low and 37% (76 cases); Tauc gap 13% low and 23% (31 cases, and 1 with no value). Over amorphous materials of all sorts, they were 1% high and 2% for 50 bond lengths, and 1% high and 13% for 53 coordination numbers. No formation energy or thermal conductivity was compared. Those cases had ε∞ from VASP's finite field at one k-point, so the index and κ with our DFT code's ε∞ haven't been compared with measurements.", "properties": {"density": {"bar": "met", "least_change_taken_as_resolved": "12%"}, "Young's modulus": {"bar": "missed, with an error in a change of 21% (23% among films), against a bar of 11% and 64% for predicting no change", "least_change_taken_as_resolved": "26%"}, "refractive index": {"bar": "missed, with an error in a change of 4.1% among films, against a bar of 3.5% and 19% for predicting no change", "least_change_taken_as_resolved": "7%"}, "dielectric constant κ": {"bar": "missed, with an error in a change of 37% (45% among films), against a bar of 15% and 90% for predicting no change", "least_change_taken_as_resolved": "57%"}, "mean bond length": {"bar": "missed, with an error in a change of 2.7% among films, against a bar of 2% and 22% for predicting no change", "least_change_taken_as_resolved": "4%"}, "mean coordination number": {"bar": "missed, with an error in a change of 13% (15% among films), against a bar of 10% and 69% for predicting no change", "least_change_taken_as_resolved": "17%"}}}, "atoms_in_the_cell": {"In": 24, "O": 64, "Sn": 14}, "density_g_per_cm3": 6.903, "youngs_modulus_gpa": 129.512, "mean_coordination": 5.737, "mean_bond_length_angstrom": 2.125, "formation_energy_ev_per_atom": -1.789, "static_dielectric_constant": 15.916, "refractive_index": 2.186, "bulk_modulus_gpa": 128.614, "shear_modulus_gpa": 48.61, "electronic_dielectric_constant": 4.493, "hse06_gap_between_levels_at_gamma_ev": 2.257, "failures": [], "structure_from_the_learned_potential": {"cubic_cell_side_angstrom": 10.95, "positions_angstrom": {"In": [[0.914, 0.486, 2.467], [7.528, 8.541, 10.346], [10.713, 8.832, 8.353], [10.917, 10.228, 5.484], [0.208, 6.488, 4.104], [9.218, 5.556, 9.602], [6.823, 3.389, 2.931], [10.118, 0.249, 10.444], [4.937, 4.357, 10.443], [1.349, 5.723, 9.508], [6.677, 1.231, 10.716], [1.857, 2.84, 10.609], [9.669, 2.491, 8.454], [4.64, 1.064, 5.092], [5.758, 6.468, 2.174], [0.576, 8.407, 0.891], [2.403, 5.463, 1.677], [3.926, 3.885, 7.542], [9.36, 2.24, 4.554], [10.486, 5.167, 6.864], [1.802, 1.171, 7.469], [8.762, 9.825, 2.71], [3.984, 5.459, 4.591], [2.728, 10.729, 10.673]], "O": [[6.513, 5.357, 6.603], [10.634, 6.715, 8.473], [4.791, 0.389, 0.849], [3.058, 1.89, 3.839], [4.302, 10.044, 4.113], [5.673, 1.625, 3.272], [2.508, 7.186, 8.582], [4.574, 8.379, 6.793], [9.417, 9.669, 6.811], [3.383, 3.632, 1.006], [10.92, 2.061, 0.3], [5.028, 4.549, 3.047], [10.374, 10.304, 1.431], [6.209, 10.547, 6.172], [7.594, 5.499, 2.989], [9.481, 0.18, 4.169], [6.809, 9.407, 3.36], [4.451, 8.189, 2.284], [3.775, 5.708, 6.573], [10.666, 3.608, 5.465], [1.196, 9.886, 3.848], [2.696, 1.403, 9.365], [1.5, 7.251, 2.598], [3.614, 0.318, 6.809], [5.449, 8.706, 10.891], [0.317, 2.409, 3.089], [7.707, 3.634, 5.008], [6.542, 9.026, 8.36], [0.059, 4.159, 8.776], [8.605, 4.208, 7.888], [10.907, 0.881, 8.458], [0.869, 4.578, 0.49], [0.789, 1.165, 5.613], [0.74, 9.686, 10.072], [2.147, 4.723, 3.761], [8.85, 4.691, 0.496], [5.715, 6.847, 4.291], [3.127, 7.513, 4.708], [10.341, 5.178, 2.686], [7.223, 7.827, 6.021], [9.697, 7.905, 2.995], [6.23, 0.533, 8.756], [5.926, 2.911, 0.81], [3.596, 9.476, 9.282], [7.362, 7.424, 1.2], [2.985, 4.304, 9.402], [8.245, 1.623, 6.96], [4.4, 6.031, 0.655], [7.781, 6.877, 9.065], [8.682, 2.581, 2.514], [9.929, 7.262, 0.152], [5.722, 3.51, 8.681], [1.233, 9.08, 6.816], [5.089, 6.339, 9.106], [1.08, 6.271, 5.974], [8.909, 9.8, 9.339], [9.438, 6.246, 5.397], [7.432, 10.362, 0.897], [2.12, 7.04, 0.088], [5.203, 2.832, 6.117], [2.299, 3.073, 6.591], [2.372, 1.3, 1.209], [2.244, 9.651, 1.468], [8.555, 1.647, 10.018]], "Sn": [[7.835, 10.614, 7.616], [10.224, 3.497, 1.528], [2.583, 7.475, 6.644], [3.9, 7.578, 10.143], [5.642, 9.714, 1.709], [1.513, 2.952, 4.72], [5.725, 8.83, 5.016], [6.3, 7.066, 7.706], [4.863, 10.191, 7.904], [9.015, 6.415, 1.755], [4.125, 2.084, 2.034], [6.953, 3.337, 6.972], [7.551, 5.983, 4.982], [2.789, 8.821, 3.259]]}}, "structure_relaxed_by_dft": {"cubic_cell_side_angstrom": 10.939, "positions_angstrom": {"In": [[0.892, 0.495, 2.492], [7.537, 8.535, 10.33], [10.721, 8.821, 8.346], [10.907, 10.205, 5.47], [0.205, 6.512, 4.1], [9.198, 5.529, 9.596], [6.806, 3.387, 2.906], [10.102, 0.246, 10.435], [4.928, 4.359, 10.441], [1.341, 5.726, 9.507], [6.672, 1.264, 10.673], [1.83, 2.838, 10.584], [9.684, 2.481, 8.392], [4.641, 1.057, 5.085], [5.748, 6.472, 2.177], [0.582, 8.402, 0.896], [2.402, 5.443, 1.693], [3.916, 3.875, 7.549], [9.326, 2.236, 4.57], [10.481, 5.169, 6.859], [1.811, 1.139, 7.454], [8.753, 9.821, 2.705], [3.978, 5.435, 4.61], [2.71, 10.72, 10.653]], "O": [[6.498, 5.348, 6.612], [10.606, 6.706, 8.468], [4.785, 0.408, 0.841], [3.049, 1.885, 3.838], [4.28, 10.029, 4.145], [5.664, 1.618, 3.262], [2.49, 7.192, 8.578], [4.58, 8.37, 6.788], [9.412, 9.642, 6.785], [3.377, 3.615, 0.995], [10.885, 2.056, 0.304], [5.002, 4.543, 3.043], [10.366, 10.29, 1.431], [6.223, 10.539, 6.152], [7.577, 5.493, 2.976], [9.479, 0.186, 4.157], [6.802, 9.427, 3.352], [4.468, 8.202, 2.285], [3.758, 5.702, 6.587], [10.645, 3.556, 5.528], [1.173, 9.84, 3.826], [2.704, 1.412, 9.347], [1.511, 7.238, 2.597], [3.624, 0.32, 6.804], [5.452, 8.696, 10.87], [0.31, 2.426, 3.098], [7.677, 3.65, 5.002], [6.556, 9.022, 8.352], [0.068, 4.142, 8.78], [8.594, 4.204, 7.874], [10.907, 0.857, 8.433], [0.859, 4.574, 0.506], [0.829, 1.131, 5.581], [0.749, 9.68, 10.064], [2.132, 4.709, 3.775], [8.832, 4.683, 0.506], [5.707, 6.842, 4.293], [3.126, 7.492, 4.7], [10.33, 5.182, 2.697], [7.235, 7.811, 6.012], [9.68, 7.902, 3.006], [6.233, 0.547, 8.724], [5.948, 2.935, 0.803], [3.602, 9.474, 9.268], [7.358, 7.444, 1.21], [2.978, 4.31, 9.401], [8.247, 1.619, 6.905], [4.394, 6.032, 0.662], [7.758, 6.85, 9.075], [8.671, 2.579, 2.526], [9.919, 7.257, 0.153], [5.724, 3.484, 8.688], [1.258, 9.105, 6.82], [5.077, 6.341, 9.096], [1.061, 6.309, 5.976], [8.917, 9.784, 9.319], [9.424, 6.205, 5.377], [7.441, 10.379, 0.873], [2.114, 7.035, 0.094], [5.187, 2.83, 6.108], [2.29, 3.061, 6.6], [2.34, 1.293, 1.211], [2.27, 9.628, 1.458], [8.55, 1.631, 9.937]], "Sn": [[7.844, 10.603, 7.597], [10.215, 3.498, 1.544], [2.589, 7.485, 6.64], [3.89, 7.578, 10.137], [5.653, 9.722, 1.68], [1.506, 2.944, 4.734], [5.735, 8.825, 5.006], [6.296, 7.063, 7.701], [4.872, 10.181, 7.894], [9.002, 6.412, 1.758], [4.098, 2.074, 2.039], [6.937, 3.328, 6.97], [7.533, 5.952, 4.981], [2.797, 8.811, 3.257]]}}, "run_times": ["r²SCAN response to a field in our DFT code, 4 runs (97 to 102 atoms): 27 to 32 s each on one H100."]}